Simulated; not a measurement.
{"formula": "Rh5PdAl4", "space_group": "P4/mmm", "property": "orbital make-up of the electronic states", "method": {"name": "r²SCAN, with Löwdin's projections of the states", "program": "our DFT code", "known_error": "In our tests on 61 crystals, our DFT code and VASP agreed within 0.05 eV on a centre and 1 point on a share nine times in ten, but another choice of orbitals often changes a share by 10 to 60% of itself, and typically moves a centre by 0.1 eV, or by 0.3 for an early metal's d and 0.7 for a metal's p."}, "notes": ["Our DFT code projects the states on free atoms' orbitals, made orthogonal by Löwdin's method, and our own script averages over energy, so counts and shares are approximate.", "A shell's centre is the mean energy of the middle 80% of its filled states, over all its element's atoms, and its marks are the means around their 10% and 90% points. Its count includes its share of the bonds, so a formally empty shell has one too.", "Energies are from the Fermi level, and states are counted down to −12 eV, or −17 for Al 3p. A shell may have gaps between its marks, so its centre is a mean and needn't be a level. Weight in a distant band can pull a mark far out, and the centre too.", "Densities of states are of both spins, and are converged to about 5%, except beside narrow peaks and in dips. Those at the Fermi level are averaged over about 0.1 eV, so beside a steep edge they take in its tail.", "The rest of the states lies in shells that aren't named, such as most elements' outer s, or in no orbital, as between the atoms. Most metals' empty p shells aren't projected on, so their neighbours' counts and shares take in part of that weight."], "values": {"filled_shells": {"Rh 4d": {"electrons_per_atom": 8.5, "centre_eV": -3.02, "lower_mark_eV": -5.4, "upper_mark_eV": -1.0}, "Pd 4d": {"electrons_per_atom": 9.3, "centre_eV": -2.47, "lower_mark_eV": -4.3, "upper_mark_eV": -0.5}, "Al 3p": {"electrons_per_atom": 2.0, "centre_eV": -4.5, "lower_mark_eV": -7.8, "upper_mark_eV": -1.5}}, "states_at_the_fermi_level_per_eV_per_atom": 0.48, "mean_states_per_eV_per_atom_in_ranges_from_the_fermi_level": {"−1.5 to 0 eV": 0.71, "−0.3 to 0 eV": 0.65, "0 to 0.3 eV": 0.38, "0 to 1.5 eV": 0.39}, "shares_at_the_fermi_level_percent": {"Rh 4d": 65, "Pd 4d": 22, "Al 3p": 8, "the rest": 6}, "states_at_the_fermi_level_per_eV_per_atom_of_its_element": {"Rh 4d": 0.62, "Pd 4d": 1.03, "Al 3p": 0.092}}, "structure": {"cell": {"a": 2.946, "c": 15.564}, "sites": [["Rh", "1a", 0, 0, 0], ["Rh", "2g", 0, 0, 0.191], ["Rh", "2g", 0, 0, 0.3804], ["Pd", "1d", 0.5, 0.5, 0.5], ["Al", "2h", 0.5, 0.5, 0.0973], ["Al", "2h", 0.5, 0.5, 0.2927]], "relaxed_in": "r²SCAN", "starting_structure": "a calculated one from the Alexandria database"}, "ground_state": {"method": "r²SCAN", "program": "our DFT code", "energy_above_hull_meV_per_atom": 33, "magnetic_order": "none"}, "notes_on_the_results": {"notes": ["Within 1.5 eV of the Fermi level the density of states, per eV and atom and averaged over about 0.1 eV, is highest (0.94) at −1.30 eV. Within 1.5 eV of the Fermi level it is lowest (0.30) at +0.35 eV."]}, "run_times": {"this_property": ["Our DFT code, r²SCAN single point with density of states (10 atoms, 432 k-points, 2,420-point k-mesh for the density of states): 15 s on 16 vCPUs (AMD EPYC)."]}}